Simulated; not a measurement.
{"formula": "Mg3Co2O7", "space_group": "Cmc2_1", "property": "piezoelectric response", "method": {"name": "r²SCAN+U (U = 2.3 eV on Co), from the Berry phases and stresses of strained cells, the Born charges and the vibrations at Γ, at 0 K, with those charges from Berry phases, and with the electronic permittivity in HSE06, in its magnetic order and averaged over that order's domains", "program": "dft", "known_error": "In our tests of r²SCAN on three crystals like wurtzite, d₃₃ was 2 to 20% from the measured one, and a soft crystal's coefficients, or those whose electrons' and atoms' parts largely cancel, can be much further off; none of those tests was on a magnet."}, "notes": ["Perturbation theory here doesn't take r²SCAN with spin, so the electronic permittivity, on which k² and g rest in part, is HSE06's. In our tests HSE06's electronic permittivity was 5% below the measured one in MnO, and 7 to 25% below PBEsol+U's in four oxides.", "The coefficients are the independent ones of one structural domain, in Voigt's notation, with x along a and y in the plane of a and b. e is for a held strain, and d for a free crystal. Both change sign in the inverted crystal.", "The remaining notes are on the crystal's structure and ground state.", "In our tests on oxides, the gap in r²SCAN with a U missed measured ones by 0.5 eV on average, and was about as often too wide as too narrow.", "r²SCAN+U can choose the wrong magnetic order, or give one to a crystal that really has none."], "caution": "Some of these results are doubtful; see the notes after them.", "values": {"largest_longitudinal_e_C_per_m2": 0.58, "largest_longitudinal_d_pC_per_N": 2.5, "largest_shear_d_pC_per_N": 2.9, "size_of_hydrostatic_d_pC_per_N": 0.1, "largest_longitudinal_g_mV_m_per_N": 17.4, "largest_thickness_coupling_k2_percent": 0.7, "largest_shear_thickness_coupling_k2_percent": 0.6, "largest_clamped_film_e31f_C_per_m2": 0.5, "largest_harvesting_figure_GPa": 1.8, "e_C_per_m2": {"e15": 0.16, "e24": 0.09, "e31": -0.3, "e32": -0.11, "e33": 0.58}, "d_pC_per_N": {"d15": 1.7, "d24": 0.8, "d31": -1.6, "d32": -0.8, "d33": 2.5}, "elastic_constants_GPa": {"C11": 317, "C12": 105, "C13": 119, "C22": 301, "C23": 120, "C33": 348, "C44": 108, "C55": 96.8, "C66": 100}}, "structure": {"cell": {"a": 17.242, "b": 4.915, "c": 5.189}, "sites": [["Mg", "4a", 0, 0.228, 0], ["Mg", "8b", 0.192, 0.2446, 0.1552], ["Co", "8b", 0.1022, 0.2508, 0.5742], ["O", "4a", 0, 0.3818, 0.6287], ["O", "8b", 0.076, 0.0601, 0.2602], ["O", "8b", 0.1331, 0.4447, 0.8756], ["O", "8b", 0.2031, 0.1366, 0.5321]], "relaxed_in": "r²SCAN+U (U = 2.3 eV on Co)", "starting_structure": "a calculated one from the Materials Project"}, "ground_state": {"method": "r²SCAN+U", "program": "dft", "energy_above_hull_meV_per_atom": 137, "magnetic_order": "ferromagnetic", "kind_of_order_is_decided_in_this_method": false}, "notes_on_the_results": {"notes": ["Those differ slightly, which adds to the error of any difference between the runs, and can by itself fail a check.", "The longitudinal e is largest in size along c, at +0.58 C/m². Of that, +0.14 comes from the electrons with the atoms held, and +0.44 from the atoms' shifts, to which the vibration at 498 cm⁻¹ (81% O and 14% Mg, by kinetic energy) gives +0.23.", "A plate's most nearly longitudinal thickness vibration has a coupling k² of up to 0.7%, with the plate's normal along c. Along it, the static permittivity with the cell held is 16.0, and the stiffness against stretching is 348 GPa. A shear thickness vibration's k² is up to 0.6%, with the normal along (x, y, z) = (0.67, 0.00, 0.74). Its motion is along (x, y, z) = (0.77, 0.00, −0.64), with an e of 0.31 C/m² in size and a stiffness at zero field of 106 GPa. The static permittivity along that normal is 16.8.", "In a film that its substrate holds in the plane, the transverse coefficient e₃₁,f, which is the charge on its faces for a stretch in the plane, is up to 0.50 C/m² in size, with the film's normal along c. With that normal, e₃₁,f is −0.50 C/m² for a stretch along (x, y, z) = (1.00, 0.00, 0.00), against −0.31 for one across that. Of the −0.50, −0.14 comes from the electrons with the atoms held, and −0.36 from the atoms' shifts, to which the vibration at 418 cm⁻¹ (53% Mg, 31% Co and 15% O, by kinetic energy) gives −0.31. The harvesting figure e₃₁,f²/ε is up to 1.8 GPa, with the normal along c, where the film's relative permittivity is 16.1.", "In size, the largest longitudinal d is 2.5 pC/N, along c. The largest voltage coefficient g of a plate with electrodes on its faces, which is d over the free crystal's permittivity, both along its normal, is 17.4 mV m/N, along c. The largest shear coefficient of any cut is 2.9 pC/N in size, with the field along (x, y, z) = (0.67, 0.00, 0.74), and the shear in a plane that contains the field. The hydrostatic coefficient, which is the polarisation that an equal pressure on all sides gives, is 0.1 pC/N in size. For a field along the polar axis, in whichever sense gives the larger result, the least of the three principal strain coefficients is −1.6 pC/N.", "A comparison in PBEsol, with a U of 3.32 eV on Co, on the crystal relaxed again, gave no result. One of its runs stopped before its end. That relaxation, and any run in PBEsol with phonons or Berry phases, count in this record's times, but not in its values.", "The remaining notes are on the crystal's structure and ground state.", "The crystal's relaxation began in space group Cc with 24 atoms in the primitive cell, and ended within 0.03 Å of the higher symmetry of space group Cmc2_1.", "The magnetic order is undecided, since the lowest states are too close to rank with confidence."]}, "run_times": {"this_property": ["r²SCAN+U finite-difference Γ-point phonons with their ground state (24 atoms, 196 k-points, spin-polarised): 71 min on 16 vCPUs (Intel Xeon).", "r²SCAN+U single point with Berry-phase polarisation, 9 runs (24 atoms, 448 k-points, spin-polarised): 7.8 to 42 min each on 16 vCPUs, summing to 2.1 h.", "r²SCAN+U single point with Berry-phase polarisation (24 atoms, 9×9×9 k-mesh, spin-polarised): 5.3 min on 32 vCPUs (AMD EPYC).", "r²SCAN+U single point with Berry-phase polarisation, 72 runs (24 atoms, spin-polarised): from 78 s to 9.9 min (both of those: 448 k-points) on 16 vCPUs, summing to 4.0 h.", "HSE06 single point (24 atoms, 36 k-points, spin-polarised): 26 min on 16 vCPUs (AMD EPYC).", "HSE06 DFPT permittivity and Born charges with their ground state (24 atoms, 36 k-points, further k-points of its own for the field's response, spin-polarised): 93 min on 32 vCPUs (Intel Xeon).", "PBEsol+U single point, 4 runs (24 atoms, spin-polarised): from 18 s (36 k-points, light settings) to 32 s (48 k-points) on 4 vCPUs (Intel Xeon), summing to 92 s.", "PBEsol+U single point, 2 runs (24 atoms, spin-polarised): 28 s (216 k-points) and 37 s (288 k-points) on 16 vCPUs (Intel Xeon).", "PBEsol+U search for the lowest filling of the orbitals, 2 runs (24 atoms, 15 k-points, spin-polarised, light settings): 26 s to 3.1 min each on 4 vCPUs (Intel Xeon).", "PBEsol+U relaxation (24 atoms, 100 k-points, spin-polarised, 7 steps): 46 s on 16 vCPUs (Intel Xeon).", "PBEsol+U single point with band energies, 2 runs (24 atoms, 216 k-points, spin-polarised): 30 s (bands at 11 k-points) and 54 s (bands at 118 k-points) on 16 vCPUs.", "PBEsol+U DFPT Γ-point phonons, permittivity and Born charges with their ground state, unfinished (24 atoms, 216 k-points, spin-polarised): 10 h on 16 vCPUs (Intel Xeon).", "Together these used 337 vCPU-hours."]}}